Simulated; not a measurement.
{"formula": "Rh3Te4", "space_group": "Fd-3m", "property": "band gap", "method": {"name": "HSE06, without phonons or spin–orbit coupling", "program": "dft", "known_error": "In our tests HSE06 closed several narrow gaps, of up to 0.3 eV, and an optical one of 0.75 eV. A zero can also be false where the real crystal has a lower symmetry."}, "notes": ["The calculation keeps the crystal's symmetry, so it could miss a gap that needs orbitals or charges to order, or atoms to pair."], "values": {"band_gap_eV": 0.0, "band_gap_with_spin_orbit_eV": null}, "measured": ["Measured on Rh3Te4 (Cr3S4 type, C2/m): band gap 0 eV (metallic, no gap)."], "structure": {"origin_choice": 2, "cell": {"a": 10.982}, "sites": [["Rh", "8a", 0.125, 0.125, 0.125], ["Rh", "16d", 0.5, 0.5, 0.5], ["Te", "32e", 0.2583, 0.2583, 0.2583]], "relaxed_in": "r²SCAN", "starting_structure": "a calculated one from the Alexandria database"}, "ground_state": {"method": "r²SCAN", "program": "dft", "energy_above_hull_meV_per_atom": 18, "band_gap_eV": 0.0, "band_gap_with_spin_orbit_eV": 0.0, "magnetic_order": "none"}, "notes_on_the_results": {"notes": ["HSE06 with spin–orbit coupling wasn't run, since so plain a metal would have no gap with it either.", "The remaining notes are on the crystal's structure and ground state.", "The crystal lies 18 meV per atom above another structure of this formula, one from the Materials Project in space group C2/m."]}, "run_times": {"this_property": ["HSE06 single point with band energies (14 atoms, 4×4×4 k-mesh, bands at 4 k-points): 94 s on 16 vCPUs (Intel Xeon).", "HSE06 single point (14 atoms, 4×4×4 k-mesh): 30 s on 16 vCPUs (Intel Xeon).", "Together these used 33 vCPU-minutes."]}}